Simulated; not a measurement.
{"step": "Rh(acac)(cod)* → Rh(cyclo[CH2CH2CHCHCH2CHCHCH])(acac)* + H*", "abbreviations": {"acac": "acetylacetonate, C5H7O2", "cod": "1,5-cyclooctadiene, C8H12"}, "face": "Rh(111)", "about": "Part of a network of reactions for the thermal atomic layer deposition of Rh on itself. The slab was cut from the crystal at rev-vdW-DF2's lattice (a = 3.811 Å), and is 6.6 Å thick, with its lowest 50% of atoms held. In rev-vdW-DF2's tests of this slab with Cl, CO and an adatom, a finer k-mesh than the energies' moved an energy of adsorption by up to 0.01 eV (0.6%), a wider cell (where the site was the same) by 0.04 eV (2.1%), and more held layers by 0.06 eV (3.0%), where the percentages are of those energies' mean size. The clean slab has no moment in rev-vdW-DF2, but r²SCAN+rVV10 has a magnetic state that is 3 meV an atom lower, which isn't used.", "method": "Plane-wave PAW DFT in our DFT code. rev-vdW-DF2 made the structures and vibrations, from starts that learned potentials proposed, and r²SCAN+rVV10, optB88-vdW and RPBE are single points on those structures. optB88-vdW is close kin to rev-vdW-DF2, so their agreement shows little, and RPBE has no dispersion, so it binds large fragments too weakly. A star marks what is adsorbed. Each fragment is alone in its cell on a clean face, where a film that grows is crowded and rough. Energies are electronic, with no zero-point energy unless they say so. The slab is Rh100, with its lowest 50 atoms held, in a cell of 1.57 nm² by 25 Å, with a dipole correction. Its k-mesh is 2×2 shifted for structures and 3×3 for energies, which are extrapolated from a Gaussian smearing of 0.2 eV. Each energy had a search for lower electronic states. rev-vdW-DF2's also tested for a magnet, and the other methods have spin only where it found one. Wavenumbers are with the slab held still, so by the reduced mass the stretch of a bond to one of its atoms is too low, by up to about half where that atom is much the lighter. Reactants and products are each at their lowest found, and apart, from runs that aren't among those timed here. For a metal complex that any cycle doses, a whole silane, H2, O2, O3 and N2O, that is only among the forms in which it lands from the gas. Free molecules and solids were relaxed in rev-vdW-DF2 too, in cells and meshes of their own, and each method has one cutoff for them and the slab. Atoms count as bonded within 1.22 times the sum of their covalent radii plus 0.1 Å, and hollows of different stacking aren't told apart.", "search": "The learned potential PET-MAD began 18 scans and 40 guesses with the bonds half made, and refined the lowest, which it also tried at 24 other places. Another learned potential climbed from 32 copies of the lowest tops. DFT tried 3 of the lowest paths, and a lower one may exist. Moves between sites and conformers are taken to be faster than the step. One calculator jumped between all these structures, which is the likely cause of any warning on its trajectory's energy.", "known_errors": ["Against 15 barriers of small molecules on Ru, Rh, Ir and NiAl, derived from measurements (three are those of functionals that match molecular beams, one of them RPBE), the mean absolute error was 0.41 eV (46% of the mean size) in rev-vdW-DF2, 0.50 (55%) in r²SCAN+rVV10, 0.35 (39%) in optB88-vdW and 0.16 (18%) in RPBE. On average rev-vdW-DF2 put the 7 from the gas 0.56 eV (77%) too low, the 5 splittings on the surface 0.29 eV (31%) too low and the 3 recombinations 0.28 eV (22%) too high. In rev-vdW-DF2, 29 differences between them of over 0.2 eV (0.87 on average) were 58% off, and 86% had the right sign. So rev-vdW-DF2 missed our pass mark (0.2 eV and 25%, with differences under 50% off and 85% right in sign). RPBE met it. Trends between faces are barely tested. No measured case had a halogen, a precursor or a large ligand, or was on Mo or a silicide.", "In all 26 whole reactions that were checked against tabulated enthalpies (of metal halides, carbonyls and RuO₄), all four methods put the way from the gaseous precursor to the film too far uphill, by a mean 1.6 to 1.9 eV a molecule (47% to 57% of the mean size). Their spread doesn't show this error, and how it's shared among the steps is unknown.", "A random 162 steps were searched again on PET-MAD alone, about three times as hard and from another seed. In rev-vdW-DF2 its top was over 0.1 eV lower (about 14% of a typical barrier) in 24, and that much higher in 11. Only 10 of the lower ones were converged saddles that lead to the products, and those were at most 0.5 eV lower.", "As a test of the program alone, VASP made r²SCAN+rVV10 single points on the same structures for 1099 steps of smaller fragments without spin. Its barriers differed from our DFT code's by a mean 0.004 eV (0.6% of their mean size), and by at most 0.03."], "outcome": "The top is a saddle that was converged on DFT's forces, with a negative curvature along its mode. DFT relaxations from its two sides gave the structures before and after it. Those could stop at 0.05 eV/Å, so either may be a shelf and no true minimum.", "top_above_the_reactants_eV": {"rev-vdW-DF2": 0.74, "r²SCAN+rVV10": 0.71, "optB88-vdW": 0.89, "RPBE": 1.06, "range": "0.35 eV, 41% of their mean size (0.18 eV without RPBE)"}, "top_above_the_free_molecule_eV": {"rev-vdW-DF2": -1.95, "r²SCAN+rVV10": -2.67, "optB88-vdW": -1.85, "RPBE": 1.56, "range": "4.23 eV, 211% of their mean size (0.82 eV without RPBE)", "signs": "differ, but only by RPBE's"}, "reaction_energy_eV": {"rev-vdW-DF2": -0.28, "r²SCAN+rVV10": -0.43, "optB88-vdW": -0.13, "RPBE": 0.23, "range": "0.66 eV, 247% of their mean size (0.30 eV without RPBE)", "signs": "differ, but only by RPBE's"}, "rates": {"about": "By transition-state theory, at kT/h over the highest in free energy of the top and the two sides, with no tunnelling, diffusion or count of equivalent paths. Where two fragments meet, a constant is per site, and is to be multiplied by both coverages. The adsorbate's atoms vibrate harmonically on a rigid slab, with imaginary modes and those under 50 cm⁻¹ raised to that, which understates the entropy of what is loosely bound.", "°C": [200, 300, 400], "forward": {"rev-vdW-DF2_zero_point_change_to_the_top_eV": -0.19, "rev-vdW-DF2_prefactor_over_the_top_at_300_°C_per_s": "2.5e+12", "log10_rate_constant_per_s": {"rev-vdW-DF2": [6.5, 7.6, 8.3], "r²SCAN+rVV10": [6.8, 7.8, 8.5], "optB88-vdW": [4.9, 6.2, 7.2], "RPBE": [3.1, 4.8, 6.0], "range": [3.7, 3.0, 2.5], "range_without_RPBE": [1.9, 1.6, 1.3]}}, "backward": {"rev-vdW-DF2_zero_point_change_to_the_top_eV": 0.02, "rev-vdW-DF2_prefactor_over_the_top_at_300_°C_per_s": "6.5e+12", "log10_rate_constant_per_s": {"rev-vdW-DF2": [1.7, 3.6, 5.0], "r²SCAN+rVV10": [0.4, 2.6, 4.1], "optB88-vdW": [1.7, 3.7, 5.1], "RPBE": [3.8, 5.4, 6.5], "range": [3.4, 2.8, 2.4], "range_without_RPBE": [1.3, 1.1, 1.0]}}, "from_the_gas": {"about": "Of an ideal gas that is trapped at every collision, and then either leaves or takes this step, on 15 sites a nm².", "collisions_per_site_and_s_at_10_Pa": [4600.0, 4200.0, 3800.0], "log10_chance_per_collision": {"rev-vdW-DF2": [0.0, 0.0, 0.0], "r²SCAN+rVV10": [0.0, 0.0, 0.0], "optB88-vdW": [0.0, 0.0, 0.0], "RPBE": [-22.3, -19.7, -17.8], "range": [22.3, 19.7, 17.8], "range_without_RPBE": [0.0, 0.0, 0.0]}}}, "in_rev-vdW-DF2": {"apart": {"Rh(acac)(cod)*": "Rh to 2 Rh; C to 1 Rh (×3); O to 1 Rh (×2)", "Rh(cyclo[CH2CH2CHCHCH2CHCHCH])(acac)*": "Rh to 3 Rh; C to 1 Rh (×5); O to 1 Rh (×2)", "H*": "H to 3 Rh"}, "along_the_path": {"before": {"eV_against_the_top_on_the_structures_mesh": -0.76, "parting_C23–H24_Å": 1.12, "bonded": "Rh to 2 Rh; C to 1 Rh (×3); O to 1 Rh (×2)"}, "top": {"eV_against_the_top_on_the_structures_mesh": 0.0, "parting_C23–H24_Å": 1.54, "bonded": "Rh to 2 Rh; C to 1 Rh (×4); O to 1 Rh (×2); H to 2 Rh; H to 1 Rh"}, "after": {"eV_against_the_top_on_the_structures_mesh": -0.43, "parting_C23–H24_Å": 2.33, "bonded": "Rh to 2 Rh; C to 1 Rh (×5); O to 1 Rh (×2); H to 3 Rh; H to 1 Rh"}}, "at_the_top": {"bonds_to_the_slab_Å": {"Rh1–Rh(s)": [2.87, 2.88], "C6–Rh(s)": [2.2], "O7–Rh(s)": [2.17], "C8–Rh(s)": [2.18], "C10–Rh(s)": [2.14], "O15–Rh(s)": [2.12], "C23–Rh(s)": [2.36], "H24–Rh(s)": [1.68, 1.91], "H27–Rh(s)": [1.97]}, "own_bonds_Å": {"C2–C6": 1.51, "Rh1–O7": 2.1, "C6–O7": 1.37, "C6–C8": 1.44, "C8–C10": 1.47, "C10–C11": 1.52, "Rh1–O15": 2.13, "C10–O15": 1.39, "Rh1–C16": 2.12, "Rh1–C18": 2.16, "C16–C18": 1.42, "C18–C20": 1.52, "C20–C23": 1.54, "Rh1–C26": 2.15, "C23–C26": 1.5, "Rh1–C28": 2.1, "C26–C28": 1.43, "C28–C30": 1.52, "C16–C33": 1.51, "C30–C33": 1.54}, "bader_charge_e": -0.4, "bader_charges_e": {"Rh1": 0.64, "C2": 0.03, "C6": 0.5, "O7": -1.02, "C8": -0.09, "C10": 0.46, "C11": 0.03, "O15": -0.99, "C16": -0.06, "C18": -0.1, "C20": 0.04, "C23": -0.09, "C26": -0.11, "C28": -0.07, "C30": 0.06, "C33": 0.06}, "work_function_eV": {"clean": 5.42, "with_it": 4.05}, "d_band_centre_of_the_bonded_atoms_when_clean_eV": -1.77, "largest_move_of_a_slab_atom_Å": 0.18, "wavenumbers_cm-1": "825i 47 75 92 93 111 120 123 164 168 184 189 232 241 245 251 254 290 291 323 329 344 363 376 387 409 421 443 476 489 521 530 558 580 599 642 669 688 771 792 800 816 823 845 848 867 873 893 930 933 950 975 988 989 991 997 1006 1030 1052 1064 1136 1141 1161 1179 1188 1197 1212 1231 1243 1266 1283 1313 1326 1337 1344 1348 1387 1388 1394 1410 1416 1418 1419 1426 1448 1461 1619 2552 2876 2886 2897 2903 2930 2942 2949 2959 2962 2971 2981 2994 3016 3019 3021 3026 3032", "structure_Å": "Rh1 0.00 0.00 2.54; C2 -1.94 3.76 2.92; H3 -1.65 3.61 3.98; H4 -1.22 4.48 2.49; H5 -2.95 4.18 2.87; C6 -1.85 2.43 2.21; O7 -0.55 1.99 2.14; C8 -3.03 1.59 2.18; H9 -3.92 2.07 2.60; C10 -3.15 0.13 2.08; C11 -4.07 -0.54 3.08; H12 -3.62 -0.48 4.09; H13 -4.22 -1.60 2.82; H14 -5.05 -0.04 3.11; O15 -1.96 -0.58 1.94; C16 1.09 0.79 4.18; H17 0.82 1.85 4.24; C18 2.02 0.44 3.16; H19 2.40 1.27 2.56; C20 2.90 -0.80 3.19; H21 3.11 -1.11 4.23; H22 3.89 -0.55 2.75; C23 2.26 -1.96 2.41; H24 2.45 -1.07 1.16; H25 2.77 -2.93 2.57; C26 0.78 -2.00 2.57; H27 0.25 -2.77 1.93; C28 0.04 -1.71 3.76; H29 -0.99 -2.09 3.75; C30 0.65 -1.51 5.14; H31 -0.01 -1.96 5.89; H32 1.61 -2.04 5.21; C33 0.82 -0.01 5.44; H34 1.63 0.16 6.18; H35 -0.10 0.38 5.89; Rh(s) -1.32 -0.09 -0.02; Rh(s) 1.38 0.04 0.02; Rh(s) -2.68 2.37 0.17; Rh(s) 0.03 2.32 0.07; Rh(s) -4.00 -0.01 0.13; Rh(s) 2.72 -2.37 0.13; Rh(s) 0.03 -2.38 0.01"}}, "notes": ["Rh(acac)(cod)* is taken as it lands from the gas, with no full bond from its Rh to the slab. A form with one may be much lower, and may be the one in which it lands on another face.", "Whatever has over nine atoms other than H is in a wider cell than the rest. Each energy is taken against its own cell's clean slab.", "In RPBE the reactant lies above the free molecule at this structure, so that method's rates here mean little."], "run_times": ["a search for a fragment's poses with the learned potential PET-MAD (135 atoms): 2,110 s on 16 vCPUs (AMD EPYC).", "a search for a step's saddles with the learned potential PET-MAD (135 atoms): 2,109 s on 16 vCPUs (AMD EPYC).", "rev-vdW-DF2 search for a saddle and its ends in our DFT code, with the learned potential PET-MAD choosing the steps (135 atoms): 3,051 s on 16 vCPUs (AMD EPYC).", "rev-vdW-DF2 relaxation of a slab in our DFT code (100 atoms): 59 s on 16 vCPUs (AMD EPYC).", "rev-vdW-DF2 single point on a slab in our DFT code, with a search for lower electronic states, 3 runs (100 to 135 atoms): 37 to 1,489 s each on 16 vCPUs (AMD EPYC).", "r²SCAN+rVV10 single point on a slab in our DFT code, with a search for lower electronic states, 2 runs (100 to 135 atoms): 352 to 565 s each on 16 vCPUs (AMD EPYC).", "optB88-vdW single point on a slab in our DFT code, with a search for lower electronic states, 2 runs (100 to 135 atoms): 75 to 184 s each on 16 vCPUs (AMD EPYC).", "RPBE single point on a slab in our DFT code, with a search for lower electronic states, 2 runs (100 to 135 atoms): 57 to 141 s each on 16 vCPUs (AMD EPYC).", "searches for saddles and their ends with a learned potential, and not DFT (135 atoms): 25 s on one shared H100.", "rev-vdW-DF2 force constants of an adsorbate by finite differences in our DFT code, 6 runs (135 atoms): 1,568 to 2,171 s each on 16 vCPUs (AMD EPYC)."]}